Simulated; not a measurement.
{"formula": "NaBiMoO4(SO4)", "space_group": "I-4", "property": "refractive index and optical absorption", "method": {"name": "r²SCAN with spin–orbit coupling, by independent particles, with the shift that would give HSE06's gap without the coupling, and without excitons, local fields or phonons", "program": "dft", "known_error": "In our tests it missed 15 measured gaps of compounds of Tl, Pb or Bi by 0.4 eV on average, mostly too low, and eight refractive indices were 4% too high."}, "notes": ["Each transition is smeared by 0.1 eV, which limits how well an onset is placed.", "The onsets share the error of HSE06's gap. In our tests on 35 oxides of early transition metals to which it gave over 4 eV, HSE06's gap was always wider than the measured one, mostly an edge of absorption, by 1.0 eV on average.", "The remaining notes are on the crystal's structure and ground state.", "With spin–orbit coupling a gap in r²SCAN is usually too narrow, so it needn't be nearer the real one than the gap without."], "structure": {"cell": {"a": 5.094, "c": 11.65}, "sites": [["Na", "2a", 0, 0, 0], ["Bi", "2c", 0, 0.5, 0.25], ["Mo", "2b", 0, 0, 0.5], ["S", "2d", 0, 0.5, 0.75], ["O", "8g", 0.1313, 0.2978, 0.8222], ["O", "8g", 0.1286, 0.7384, 0.417]], "relaxed_in": "r²SCAN", "starting_structure": "a calculated one from the Open Quantum Materials Database"}, "values": {"refractive_index_at_long_wavelengths": 2.08, "electronic_permittivity": 4.33, "refractive_index_at_589_nm": 2.15, "refractive_index_at_589_nm_by_polarisation": {"across c": 2.14, "along c": 2.16}, "birefringence_at_long_wavelengths": 0.013, "birefringence_at_589_nm": 0.012, "abbe_number": 21, "onset_of_direct_absorption_at_1_per_μm_eV": 4.21, "onset_above_band_gap_eV": 0.18, "onset_of_direct_absorption_at_10_per_μm_eV": 4.27, "direct_absorption_at_589_nm_per_μm": 0, "efficiency_of_an_ideal_solar_cell_0.5_μm_thick_by_direct_absorption_percent": 0.0}, "ground_state": {"method": "r²SCAN", "program": "dft", "energy_above_hull_meV_per_atom": 15, "magnetic_order": "none"}, "notes_on_the_results": {"notes": ["Every transition is moved up by 0.93 eV, which without the coupling would make the least direct gap 4.78 eV, as in HSE06. The coupling narrows r²SCAN's least direct gap by 0.56 eV, to 3.28 eV, which the shift makes 4.21 eV. It narrows r²SCAN's band gap by 0.51 eV, and the same change turns the 4.54 eV in HSE06 into 4.03 eV.", "Up to 11 eV, the mean ε₂, smoothed by 0.1 eV, has peaks of 4.6 at 5.9 eV, 4.1 at 7.1 eV, 4.1 at 8.0 eV and 4.8 at 9.2 eV.", "Without the coupling, by the same functional and shift, absorption would reach 1 per μm at 4.78 eV, which is 0.24 eV above its band gap of 4.54 eV; the index at 589 nm would be 2.10; the Abbe number would be 25.8; a film's efficiency would be 0.0%.", "The remaining notes are on the crystal's structure and ground state.", "Without spin–orbit coupling, a wide gap in r²SCAN of an oxide of Bi is typically within about 10% of the measured edge of absorption."]}, "run_times": {"this_property": ["r²SCAN single point (12 atoms, 75 k-points): 6 s on 4 vCPUs (Intel Xeon).", "HSE06 single point with band energies (12 atoms, 32 k-points, bands at 2 k-points): 20 s on 16 vCPUs (Intel Xeon).", "r²SCAN+SOC single point with band energies (12 atoms, 75 k-points, with a search for the band edges over many further k-points): 21 s on 16 vCPUs (Intel Xeon).", "r²SCAN+SOC single point with independent-particle optics (12 atoms, 128 k-points, 8,192-point k-mesh for the optics, 172 bands): 30 min on 16 vCPUs (Intel Xeon).", "r²SCAN single point with independent-particle optics (12 atoms, 128 k-points, 8,192-point k-mesh for the optics, 86 bands): 2.5 min on 16 vCPUs (Intel Xeon).", "r²SCAN single point with independent-particle optics (12 atoms, 128 k-points, 86 bands, k·p interpolation between the k-points): 37 s on 4 vCPUs (Intel Xeon).", "Together these used 8.8 vCPU-hours."]}}